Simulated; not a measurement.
{"material": "amorphous P₀.₉Be₀.₁O₂.₃₅ on 3C-SiC", "family": "amorphous insulators on silicon, germanium and other cubic channels", "design": {"channel": "3C-SiC", "host": "P", "guest": "Be", "share": 0.1, "nitrogen": 0}, "what": "one cell of amorphous P₀.₉Be₀.₁O₂.₃₅", "formula": "Be3O78P30", "method": "Quenched from the melt with the learned potential PET-MAD, which also gave the vibrations, and relaxed with its cell in r²SCAN (our DFT code). The gap with vibrations is from one snapshot, so its difference from the gap at rest is noisy. A gap is at Γ. It passes over one filled level for every 20 anions, and up to as many empty ones that are spread over fewer than ten atoms. The optical permittivity is from r²SCAN in VASP.", "check_against_measurements": {"summary": "This method failed its check, against internal photoemission from one group on 12 channels and photoemission from seven groups on silicon. Between channels, a change in the insulator's conduction edge over the channel's valence edge was 0.68 eV off (root mean square), where 0.5 was allowed and predicting no change gives 0.70. A change of insulator was 0.69 eV off for electrons, against 0.64, and 0.87 for holes, against 0.92. Without silica, both were about twice as far off as predicting no change. Against internal photoemission, the conduction edges of insulators other than silica lay 0.5 eV too low on silicon, on average, and 0.5 eV too high on germanium. Barriers for holes were 0.7 eV too high on average, and Al₂O₃'s and HfO₂'s on silicon 0.9 to 2.3 eV too high. Nine of the alloy channels weren't compared, SiGe among them. The channel's gap, which the barrier for electrons subtracts, is unchecked, as are the density, the permittivity and the bonds.", "properties": {}}, "caveats": ["By our own rule, a cell is partly crystallised if its cations' strongest Bragg peak is over half a perfect crystal's. Glassy ones have 0.15 to 0.4 of it, and some lie between.", "The hybrid's gaps of these glasses can miss those of real films by about 2 eV either way. Silica's is 9.9 eV against a measured 8.9 (Afanas'ev and Stesmans, 2000)."], "quench_ps": 14.4, "partly_crystallised": false, "density_g_cm3": 1.857, "optical_permittivity_zz": 1.95, "gap_ev": {"r2scan": 5.027, "hse06": 6.183, "dielectric_dependent_pbe0": 9.834, "dielectric_dependent_pbe0_with_vibrations": 8.399}, "cations": {"Be": {"anions_around": 4.0, "median_bond_angstrom": 1.642}, "P": {"anions_around": 4.0, "median_bond_angstrom": 1.573}}, "largest_force_left_ev_angstrom": 0.057, "structure_from_learned_potential": {"lattice_angstrom": [[12.673, 0.0, 0.0], [0.0, 12.673, 0.0], [0.0, 0.0, 12.673]], "sites_fractional": [["O", 0.1513, 0.2259, 0.9477], ["O", 0.7687, 0.7223, 0.4271], ["O", 0.2696, 0.8991, 0.187], ["O", 0.9279, 0.3792, 0.3987], ["P", 0.4666, 0.737, 0.5233], ["P", 0.3952, 0.4341, 0.4322], ["P", 0.2446, 0.8643, 0.0713], ["P", 0.6377, 0.5835, 0.2288], ["O", 0.068, 0.2417, 0.1287], ["O", 0.4156, 0.61, 0.1126], ["O", 0.7766, 0.8262, 0.0019], ["P", 0.6578, 0.8251, 0.0185], ["O", 0.1, 0.4264, 0.0761], ["O", 0.2728, 0.87, 0.3871], ["O", 0.7561, 0.5942, 0.2695], ["O", 0.8974, 0.2017, 0.6396], ["P", 0.0326, 0.6437, 0.2664], ["O", 0.2964, 0.7506, 0.0635], ["O", 0.4648, 0.8174, 0.6181], ["P", 0.5618, 0.9788, 0.8612], ["O", 0.4939, 0.0005, 0.4351], ["P", 0.8573, 0.8572, 0.9001], ["O", 0.5744, 0.6771, 0.2473], ["P", 0.612, 0.4137, 0.3841], ["O", 0.16, 0.0729, 0.081], ["O", 0.1156, 0.7177, 0.294], ["P", 0.0295, 0.4245, 0.3651], ["O", 0.723, 0.5783, 0.9239], ["O", 0.4517, 0.4132, 0.0927], ["O", 0.819, 0.1948, 0.4603], ["O", 0.3447, 0.2922, 0.9259], ["O", 0.5082, 0.7221, 0.7938], ["O", 0.7972, 0.844, 0.8039], ["P", 0.6367, 0.5911, 0.9959], ["O", 0.3686, 0.6933, 0.4858], ["O", 0.3139, 0.3543, 0.4798], ["O", 0.501, 0.9243, 0.769], ["O", 0.7847, 0.9862, 0.2108], ["O", 0.8703, 0.9827, 0.9345], ["P", 0.2291, 0.746, 0.7701], ["P", 0.5199, 0.9076, 0.3756], ["P", 0.3664, 0.0479, 0.9924], ["O", 0.1765, 0.3054, 0.6032], ["O", 0.9137, 0.3708, 0.1492], ["O", 0.92, 0.6976, 0.2939], ["O", 0.1778, 0.2186, 0.4156], ["O", 0.4728, 0.031, 0.9299], ["O", 0.9863, 0.132, 0.9915], ["P", 0.3103, 0.6598, 0.1505], ["O", 0.7855, 0.346, 0.5596], ["P", 0.1937, 0.3111, 0.4796], ["P", 0.9688, 0.0484, 0.901], ["O", 0.1224, 0.4116, 0.4501], ["O", 0.3199, 0.9287, 0.9966], ["O", 0.3336, 0.513, 0.9586], ["O", 0.1955, 0.7162, 0.665], ["O", 0.2942, 0.0977, 0.9033], ["P", 0.2635, 0.2213, 0.8903], ["P", 0.5513, 0.5283, 0.5747], ["O", 0.5887, 0.8771, 0.9354], ["O", 0.6315, 0.9112, 0.3179], ["P", 0.7122, 0.9002, 0.2263], ["P", 0.802, 0.702, 0.3201], ["O", 0.4369, 0.4902, 0.5363], ["O", 0.1329, 0.8615, 0.0422], ["O", 0.8661, 0.2981, 0.8212], ["O", 0.5517, 0.6522, 0.5608], ["O", 0.6536, 0.5444, 0.1118], ["O", 0.9603, 0.8072, 0.9276], ["O", 0.6244, 0.4975, 0.4741], ["P", 0.3219, 0.8443, 0.2891], ["P", 0.1442, 0.2137, 0.6845], ["O", 0.6508, 0.0453, 0.8392], ["O", 0.3346, 0.8255, 0.7668], ["Be", 0.1166, 0.5508, 0.082], ["O", 0.2823, 0.6504, 0.8353], ["O", 0.1338, 0.1092, 0.6407], ["O", 0.2364, 0.2274, 0.7698], ["P", 0.4536, 0.8089, 0.7431], ["P", 0.7838, 0.2245, 0.5732], ["O", 0.5345, 0.8009, 0.4394], ["Be", 0.8171, 0.32, 0.4377], ["P", 0.2281, 0.5499, 0.8889], ["P", 0.427, 0.507, 0.0333], ["O", 0.7633, 0.7871, 0.2344], ["O", 0.7033, 0.345, 0.3694], ["O", 0.5, 0.3623, 0.4038], ["O", 0.1606, 0.8042, 0.8467], ["P", 0.9254, 0.2285, 0.7539], ["O", 0.0226, 0.5978, 0.1575], ["O", 0.6976, 0.1706, 0.6282], ["P", 0.0988, 0.1617, 0.0429], ["O", 0.5836, 0.4889, 0.6757], ["O", 0.0791, 0.3767, 0.2643], ["O", 0.444, 0.8774, 0.2785], ["O", 0.1505, 0.5925, 0.9689], ["Be", 0.0786, 0.8566, 0.9199], ["O", 0.2257, 0.5816, 0.1562], ["O", 0.6124, 0.7136, 0.0285], ["O", 0.3334, 0.7224, 0.2535], ["O", 0.0246, 0.5464, 0.3527], ["O", 0.9387, 0.1089, 0.8007], ["O", 0.048, 0.2641, 0.7446], ["O", 0.382, 0.0988, 0.0928], ["P", 0.0278, 0.3628, 0.1448], ["O", 0.6343, 0.8811, 0.1248], ["O", 0.5242, 0.552, 0.9637], ["O", 0.2014, 0.4645, 0.8174], ["O", 0.3602, 0.4984, 0.3447], ["O", 0.5936, 0.4794, 0.28], ["O", 0.0629, 0.9811, 0.8843]]}, "structure_after_r2scan": {"lattice_angstrom": [[12.096, -0.43, -0.032], [-0.43, 13.053, 0.15], [-0.032, 0.15, 12.5]], "sites_fractional": [["O", 0.1749, 0.2403, 0.9757], ["O", 0.748, 0.7021, 0.4224], ["O", 0.2598, 0.8986, 0.1903], ["O", 0.9256, 0.4182, 0.4075], ["P", 0.4555, 0.7107, 0.521], ["P", 0.3986, 0.419, 0.4326], ["P", 0.2205, 0.8737, 0.0735], ["P", 0.6341, 0.5723, 0.2096], ["O", 0.0657, 0.2384, 0.1458], ["O", 0.3923, 0.6396, 0.0674], ["O", 0.7735, 0.8288, 0.994], ["P", 0.6495, 0.8176, 0.0148], ["O", 0.0777, 0.4198, 0.083], ["O", 0.2757, 0.8425, 0.39], ["O", 0.7575, 0.5924, 0.2522], ["O", 0.9224, 0.2511, 0.6525], ["P", 0.0349, 0.6412, 0.2621], ["O", 0.2529, 0.76, 0.0586], ["O", 0.4668, 0.7955, 0.6093], ["P", 0.565, 0.9701, 0.8501], ["O", 0.5175, 0.9703, 0.4491], ["P", 0.8449, 0.872, 0.8854], ["O", 0.5651, 0.6567, 0.2275], ["P", 0.618, 0.41, 0.3726], ["O", 0.17, 0.0835, 0.1018], ["O", 0.1146, 0.7302, 0.2578], ["P", 0.0414, 0.4376, 0.3732], ["O", 0.7147, 0.5842, 0.8976], ["O", 0.4185, 0.4511, 0.1118], ["O", 0.8505, 0.2181, 0.4666], ["O", 0.3862, 0.2918, 0.9633], ["O", 0.5137, 0.7099, 0.7896], ["O", 0.769, 0.8645, 0.7955], ["P", 0.6282, 0.5899, 0.9745], ["O", 0.3489, 0.6577, 0.5043], ["O", 0.3136, 0.3314, 0.4722], ["O", 0.5383, 0.9043, 0.7493], ["O", 0.7904, 0.9747, 0.1969], ["O", 0.8689, 0.9888, 0.9298], ["P", 0.2263, 0.7597, 0.7756], ["P", 0.5263, 0.8875, 0.3768], ["P", 0.3805, 0.0393, 0.9771], ["O", 0.1889, 0.321, 0.6247], ["O", 0.8957, 0.3416, 0.1737], ["O", 0.9263, 0.6741, 0.3238], ["O", 0.1359, 0.2171, 0.4524], ["O", 0.4449, 0.0028, 0.8765], ["O", 0.9965, 0.1342, 0.9952], ["P", 0.2912, 0.67, 0.1336], ["O", 0.7701, 0.3451, 0.5609], ["P", 0.184, 0.3096, 0.4987], ["P", 0.973, 0.0601, 0.8983], ["O", 0.1308, 0.4143, 0.4629], ["O", 0.3029, 0.9364, 0.9974], ["O", 0.3058, 0.5045, 0.9448], ["O", 0.1829, 0.7364, 0.6704], ["O", 0.3013, 0.1122, 0.9158], ["P", 0.2919, 0.2345, 0.9187], ["P", 0.5657, 0.52, 0.5668], ["O", 0.5739, 0.8809, 0.9457], ["O", 0.6442, 0.8834, 0.322], ["P", 0.7227, 0.8832, 0.2243], ["P", 0.8013, 0.6895, 0.3212], ["O", 0.4462, 0.4647, 0.5419], ["O", 0.104, 0.8812, 0.0439], ["O", 0.8751, 0.3038, 0.8495], ["O", 0.5528, 0.6387, 0.5502], ["O", 0.6538, 0.542, 0.0903], ["O", 0.9516, 0.8222, 0.8955], ["O", 0.6311, 0.4974, 0.4569], ["P", 0.32, 0.8374, 0.2842], ["P", 0.166, 0.2366, 0.7185], ["O", 0.6538, 0.0484, 0.8507], ["O", 0.3495, 0.8243, 0.7696], ["Be", 0.0923, 0.5409, 0.0809], ["O", 0.2661, 0.6618, 0.8431], ["O", 0.1575, 0.1308, 0.6866], ["O", 0.2668, 0.2653, 0.7987], ["P", 0.467, 0.7966, 0.7358], ["P", 0.8018, 0.2334, 0.5784], ["O", 0.5099, 0.7732, 0.422], ["Be", 0.8216, 0.3339, 0.4414], ["P", 0.2009, 0.5558, 0.8791], ["P", 0.4017, 0.5223, 0.0243], ["O", 0.789, 0.7829, 0.2367], ["O", 0.7125, 0.3478, 0.3605], ["O", 0.5023, 0.3526, 0.3983], ["O", 0.1682, 0.8232, 0.8536], ["P", 0.9371, 0.2495, 0.7737], ["O", 0.0004, 0.587, 0.161], ["O", 0.7323, 0.1555, 0.6366], ["P", 0.1079, 0.1672, 0.061], ["O", 0.614, 0.4902, 0.6666], ["O", 0.0776, 0.3748, 0.2772], ["O", 0.4457, 0.8844, 0.2737], ["O", 0.1212, 0.584, 0.9644], ["Be", 0.0732, 0.8759, 0.9079], ["O", 0.2134, 0.5803, 0.1512], ["O", 0.6034, 0.7065, 0.0077], ["O", 0.337, 0.7265, 0.2347], ["O", 0.0725, 0.5542, 0.3489], ["O", 0.9365, 0.1259, 0.8032], ["O", 0.0688, 0.2786, 0.7832], ["O", 0.4446, 0.0732, 0.0688], ["P", 0.0148, 0.3497, 0.1615], ["O", 0.6324, 0.8501, 0.1311], ["O", 0.5079, 0.5459, 0.9483], ["O", 0.1693, 0.487, 0.7933], ["O", 0.3643, 0.49, 0.3508], ["O", 0.5956, 0.4659, 0.2622], ["O", 0.0686, 0.9987, 0.8757]]}, "run_times": ["r²SCAN and HSE06 on the channel's crystal in our DFT code (8 atoms): 9 s on 16 vCPUs (AMD EPYC).", "melt, quench and vibrations of the glass with PET-MAD, 6 runs (111 atoms): 2,405 to 2,596 s each on 4 vCPUs (AMD EPYC).", "r²SCAN relaxation of the glass in our DFT code, 5 runs (111 atoms): 240 to 1,753 s each on 16 vCPUs (AMD EPYC, Intel Xeon).", "levels of the glass in our DFT code, once with HSE06 and twice with dielectric-dependent PBE0, 5 runs (111 atoms): 242 to 491 s each on 16 vCPUs (AMD EPYC).", "r²SCAN relaxation of the glass in our DFT code, with no result: 1,080 s on 16 vCPUs (AMD EPYC).", "melt and quench of the insulator on the channel with PET-MAD, 10 runs (240 atoms): 577 to 1,765 s each on 16 vCPUs (AMD EPYC, Intel Xeon).", "r²SCAN relaxation of the stack in our DFT code, 10 runs (240 atoms): 117 to 576 s each on 16 vCPUs (AMD EPYC, Intel Xeon)."]}